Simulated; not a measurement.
{"formula": "SbPO2Cl6", "space_group": "P2_1/c", "property": "band gap", "method": {"name": "HSE06, without phonons or spin–orbit coupling, but for the values that name the coupling", "program": "dft", "known_error": ""}, "notes": ["The change that spin–orbit coupling makes to the gap is from HSE06 made self-consistent with it."], "structure": {"cell": {"a": 8.545, "b": 11.162, "c": 10.818, "beta": 108.53}, "sites": [["Sb", "4e", 0.1941, 0.0399, 0.2338], ["P", "4e", 0.1972, 0.5978, 0.4558], ["O", "4e", 0.0184, 0.6242, 0.3815], ["O", "4e", 0.228, 0.4981, 0.5555], ["Cl", "4e", 0.0406, 0.6374, 0.7105], ["Cl", "4e", 0.1351, 0.0936, 0.4233], ["Cl", "4e", 0.2955, 0.7498, 0.5372], ["Cl", "4e", 0.3183, 0.2217, 0.2169], ["Cl", "4e", 0.3192, 0.5533, 0.3349], ["Cl", "4e", 0.4463, 0.5554, 0.8375]], "relaxed_in": "r²SCAN+rVV10", "starting_structure": "a calculated one from the Materials Project"}, "values": {"band_gap_eV": 3.75, "gap_type": "direct", "valence_top_at": "Γ", "conduction_bottom_at": "Γ", "least_direct_gap_eV": 3.75, "band_gap_with_spin_orbit_eV": 3.76, "least_direct_gap_with_spin_orbit_eV": 3.76}, "ground_state": {"method": "r²SCAN+rVV10", "program": "dft", "energy_above_hull_meV_per_atom": 0, "band_gap_eV": 2.82, "band_gap_with_spin_orbit_eV": 2.82, "magnetic_order": "none"}, "run_times": {"this_property": ["HSE06 single point with band energies, 2 runs (40 atoms, 6 k-points): 46 s (bands at 1 k-point) and 47 s (bands at 7 k-points) on 32 vCPUs (Intel Xeon).", "HSE06+SOC single point with band energies (40 atoms, 6 k-points, bands at 1 k-point): 4.5 min on 32 vCPUs (Intel Xeon).", "Together these used 3.2 vCPU-hours."]}}